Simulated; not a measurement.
{"formula": "Ag2CuF4", "space_group": "C2/m", "property": "band gap", "method": {"name": "HSE06, without phonons or spin–orbit coupling", "program": "dft", "known_error": "In our tests on 44 magnetic insulators of 3d metals, HSE06 missed the measured gap, mostly an edge of absorption, by 0.7 eV on average, and was usually too wide."}, "notes": ["Whether the gap is direct is judged in the zone of the magnetic cell, which is twice as large as the crystal's primitive cell and folds its bands.", "Excitations within a partly filled d shell can absorb light far below this gap.", "The remaining notes are on the crystal's structure and ground state.", "r²SCAN can choose the wrong magnetic order, or give one to a crystal that really has none."], "caution": "The crystal's structure or ground state is in some doubt; see the notes after the results.", "structure": {"cell": {"a": 9.902, "b": 4.821, "c": 3.774, "beta": 91.84}, "sites": [["Ag", "4i", 0.3369, 0, 0.5147], ["Cu", "2a", 0, 0, 0], ["F", "2b", 0, 0.5, 0], ["F", "2c", 0, 0, 0.5], ["F", "4i", 0.1888, 0, 0.0199]], "relaxed_in": "r²SCAN", "starting_structure": "a calculated one from the Alexandria database"}, "values": {"band_gap_eV": 2.51, "gap_type": "indirect", "least_direct_gap_eV": 2.58, "sizes_of_the_largest_moments_within_atomic_spheres_μB": {"Cu": 0.8}}, "ground_state": {"method": "r²SCAN", "program": "dft", "energy_above_hull_meV_per_atom": 35, "band_gap_eV": 1.01, "magnetic_order": "antiferromagnetic"}, "notes_on_the_results": {"notes": ["The remaining notes are on the crystal's structure and ground state.", "The crystal's relaxation began in space group I4/mmm with 7 atoms in the primitive cell, and didn't keep that symmetry.", "The crystal lies 35 meV per atom above another structure of this formula, one from our own calculations in space group P2_1/c.", "Against the structure on which the magnetic orders were first compared, the lowest one's relaxation strains the crystal by up to 28.2% and shifts atoms by up to 0.77 Å."]}, "run_times": {"this_property": ["HSE06 single point with band energies (14 atoms, 50 k-points, bands at 6 k-points, spin-polarised): 27 s on 16 vCPUs (AMD EPYC)."]}}